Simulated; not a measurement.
{"formula": "C16H16N6O12", "space_group": "P-1", "property": "spin–orbit splittings at the band edges", "method": {"name": "r²SCAN with spin–orbit coupling", "program": "dft", "known_error": "In our tests on 11 semiconductors with no atom heavier than tellurium, r²SCAN's split-off energies were typically 5% under the measured ones (in Carrier and Wei, arXiv:cond-mat/0403409), while its gaps are usually too narrow, and its spin splittings have had only one test against measurement (Sakano et al., arXiv:1205.3005)."}, "notes": ["The bands, and so the gap, were made self-consistent with spin–orbit coupling, with no atom moved.", "The crystal has an inversion, which with time reversal keeps every level twofold, so no band's spins are split.", "Coordinates of k are in the reciprocal axes of the conventional cell.", "The remaining notes are on the crystal's structure and ground state.", "In a crystal of molecules, the gap in r²SCAN+rVV10 was typically 35 to 45% narrower than by G₀W₀ in our tests."], "structure": {"cell": {"a": 6.453, "b": 7.677, "c": 10.39, "alpha": 94.96, "beta": 107.49, "gamma": 97.6}, "sites": [["C", "2i", 0.0053, 0.4342, 0.0508], ["C", "2i", 0.1305, 0.9739, 0.2823], ["C", "2i", 0.2052, 0.8505, 0.5052], ["C", "2i", 0.217, 0.9974, 0.4364], ["C", "2i", 0.2814, 0.8756, 0.6464], ["C", "2i", 0.3061, 0.1655, 0.5087], ["C", "2i", 0.3722, 0.0402, 0.7219], ["C", "2i", 0.3833, 0.1826, 0.6499], ["H", "2i", 0.0694, 0.5004, 0.1552], ["H", "2i", 0.0788, 0.2392, 0.9312], ["H", "2i", 0.1572, 0.6414, 0.9645], ["H", "2i", 0.1489, 0.2145, 0.1004], ["H", "2i", 0.1377, 0.7195, 0.4489], ["H", "2i", 0.3065, 0.368, 0.0493], ["H", "2i", 0.3133, 0.2801, 0.4552], ["H", "2i", 0.433, 0.0566, 0.8317], ["O", "2i", 0.0949, 0.8174, 0.2243], ["O", "2i", 0.1, 0.1115, 0.2277], ["O", "2i", 0.1434, 0.5874, 0.6594], ["O", "2i", 0.3797, 0.7427, 0.8409], ["O", "2i", 0.4467, 0.5289, 0.3311], ["O", "2i", 0.4973, 0.6243, 0.1507], ["N", "2i", 0.1487, 0.3053, 0.0314], ["N", "2i", 0.2662, 0.7236, 0.7207], ["N", "2i", 0.4865, 0.356, 0.7278]], "relaxed_in": "r²SCAN+rVV10", "starting_structure": "a measured one from the Crystallography Open Database"}, "values": {"r²SCAN_gap_without_the_coupling_eV": 2.17, "r²SCAN_gap_with_the_coupling_eV": 2.17, "valence_top_at": "near k = (0.04, 0.25, −0.25)", "conduction_bottom_at": "zone-boundary point k = (0, 0, 0.5)", "valence_spin_splitting_meV": 0, "valence_spin_splitting_coefficient_α_eV_Å": 0, "conduction_spin_splitting_meV": 0, "conduction_spin_splitting_coefficient_α_eV_Å": 0}, "ground_state": {"method": "r²SCAN+rVV10", "program": "dft", "energy_above_hull_meV_per_atom": 425, "magnetic_order": "none"}, "notes_on_the_results": {"notes": ["Without the coupling, neither edge is a threefold level that lies clear of the other bands, so no split-off energy is given.", "The remaining notes are on the crystal's structure and ground state.", "Its volume ends 6% smaller than in the measured structure from which it began. The calculation leaves out thermal and zero-point expansion."]}, "run_times": {"this_property": ["r²SCAN single point, 2 runs (50 atoms): 10 s (24 k-points) and 25 s (90 k-points) on 16 vCPUs (Intel Xeon).", "r²SCAN single point with band energies, 2 runs (50 atoms, 24 k-points): 19 s (bands at 45 k-points) and 21 s (bands at 82 k-points) on 16 vCPUs (Intel Xeon).", "r²SCAN+SOC single point with band energies (50 atoms, 24 k-points, with a search for the band edges over many further k-points): 41 s on 16 vCPUs (Intel Xeon).", "Together these used 31 vCPU-minutes."]}}